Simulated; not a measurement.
{"formula": "Bi2TeSeBr2", "space_group": "P3m1", "property": "relaxed structure and formation energy", "method": {"name": "r²SCAN+rVV10", "program": "dft", "known_error": "On layered crystals in our tests, it missed measured formation enthalpies by 0.08 eV per atom and volumes by 1.9% on average. Its competing phases and elements may have used any of our builds. Put on one zero, their energies agreed within 0.13 meV per atom in nine of ten, but about one magnetic run in fifty ended in another state."}, "notes": ["A learned potential took the relaxation's first steps, and DFT finished it. No distortion of lower symmetry was looked for, except any that an order of spins or orbitals brings, so the crystal may be unstable against one.", "The values with spin–orbit coupling rest on a further run, with no atom moved. All the others leave it out. In our tests on four compounds of Pb, formation energies lay 0.12 eV per atom below measured enthalpies on average without the coupling, and 0.03 below with it.", "The hull is built from a list of measured and predicted phases of these elements, in the same method. Most of those were relaxed by a learned potential and then loosely by DFT, which in a few left the potential's cell as it was.", "Without spin–orbit coupling, which lowers free atoms of Tl, Pb, Bi and Po, the cohesive energy is too high.", "A label such as Bi1 counts that element's sites, in the structure's order.", "Our list of phases has no other structure of this formula, so none was compared.", "Its two gaps alone don't show whether spin–orbit coupling has inverted the bands.", "Without spin–orbit coupling, the gap in r²SCAN+rVV10 of a compound of Pb, Bi or Po can be far wider than the real one, as it is in PbTe and Bi₂Te₃.", "With spin–orbit coupling a gap in r²SCAN+rVV10 is usually too narrow, unless the bands are inverted, so it needn't be nearer the real one than the gap without."], "values": {"formation_energy_eV_per_atom": -0.581, "energy_above_hull_meV_per_atom": 9, "cohesive_energy_eV_per_atom": 2.79, "band_gap_eV": 1.25, "gap_is_direct": false, "least_direct_gap_eV": 1.32, "density_g_per_cm3": 6.51, "volume_Å3_per_atom": 33.34, "magnetic_order": "none", "formation_energy_with_spin_orbit_eV_per_atom": -0.497, "band_gap_with_spin_orbit_eV": 0.42, "least_direct_gap_with_spin_orbit_eV": 0.43, "dimensions_of_bonding": 2, "is_polar": true, "nearest_neighbours_Å": {"Bi–Se": 2.85, "Bi–Te": 3.01, "Bi–Br": 3.08}, "neighbours": {"Bi1": "3 Se at 2.85 Å and 3 Br at 3.09 Å [BiSe₃Br₃ octahedron, angles 86 to 95°]", "Bi2": "3 Te at 3.01 Å and 3 Br at 3.08 Å [BiTe₃Br₃ octahedron, angles 86 to 93°]", "Te": "3 Bi at 3.01 Å", "Se": "3 Bi at 2.85 Å", "Br1": "3 Bi at 3.08 Å", "Br2": "3 Bi at 3.09 Å"}, "lowest_mixture_of_other_formulas": [{"formula": "BiSeBr", "space_group": "Pnma", "share_of_atoms": 0.5, "formation_energy_eV_per_atom": -0.633, "structure_is_from": "the Materials Project"}, {"formula": "BiTeBr", "space_group": "P3m1", "share_of_atoms": 0.5, "formation_energy_eV_per_atom": -0.548, "structure_is_from": "the Materials Project"}], "energy_above_that_mixture_meV_per_atom": 9}, "structure": {"cell": {"a": 4.204, "c": 13.073}, "sites": [["Bi", "1a", 0, 0, 0], ["Bi", "1b", "1/3", "2/3", 0.4808], ["Te", "1a", 0, 0, 0.6167], ["Se", "1b", "1/3", "2/3", 0.1145], ["Br", "1c", "2/3", "1/3", 0.3358], ["Br", "1c", "2/3", "1/3", 0.8541]], "relaxed_in": "r²SCAN+rVV10", "before_relaxation": {"source": "a calculated one from the Open Quantum Materials Database", "space_group": "P3m1", "cell": {"a": 4.246, "c": 13.282}, "sites": [["Bi", "1a", 0, 0, 0], ["Bi", "1b", "1/3", "2/3", 0.4891], ["Te", "1a", 0, 0, 0.6232], ["Se", "1b", "1/3", "2/3", 0.1134], ["Br", "1c", "2/3", "1/3", 0.347], ["Br", "1c", "2/3", "1/3", 0.8569]]}}, "notes_on_the_results": {"notes": ["Through its 3 Se and 3 Br, Bi1 shares edges with 6 Bi. Through its 3 Te and 3 Br, Bi2 shares edges with 6 Bi.", "The strongest bonds, judged by their lengths, form layers, and the shortest contact between those is Se–Br at 3.78 Å.", "The formation energy is relative to rhombohedral Bi, trigonal Te, trigonal Se and solid Br₂.", "No moments survive from a start with parallel spins.", "The band gap is indirect, from a point near k = (0.07, 0, 0) to Γ. At their nearest, the two edges' k-points lie 0.12 Å⁻¹ apart. The least direct gap lies at Γ. Here k is in the reciprocal axes of the conventional cell."]}, "run_times": {"relaxation_and_ground_state": ["The learned potential PET-MAD, first guess at the structure, which DFT may not use (6 atoms): 13 s on 4 vCPUs (AMD EPYC).", "r²SCAN+rVV10 single point, 2 runs (6 atoms): 7 s (36 k-points) and 15 s (54 k-points, spin-polarised) on 4 vCPUs (Intel Xeon).", "r²SCAN+rVV10 relaxation (6 atoms, 54 k-points, 7 steps): 21 s on 4 vCPUs (Intel Xeon).", "r²SCAN+rVV10 relaxation (6 atoms, 225 k-points, 5 steps): 13 s on 16 vCPUs (Intel Xeon).", "r²SCAN+rVV10 single point with band energies, 5 runs (6 atoms, 72 k-points): from 5 s (bands at 3 k-points) to 21 s (bands at 58 k-points) on 4 vCPUs (Intel Xeon), summing to 56 s.", "r²SCAN+rVV10+SOC single point with band energies (6 atoms, 36 k-points, bands at 9 k-points): 15 s on 4 vCPUs (Intel Xeon).", "r²SCAN+rVV10+SOC single point with band energies (6 atoms, 36 k-points, with a search for the band edges over many further k-points): 6 s on 16 vCPUs (AMD EPYC).", "Together these used 14 vCPU-minutes."]}}